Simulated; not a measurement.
{"formula": "BaPt3P", "space_group": "P4/nmm", "property": "Bader charges", "method": {"name": "r²SCAN, with Bader's analysis of the density", "program": "our DFT code", "known_error": "In our tests on over 100 crystals, our DFT code's and VASP's mean charges of an element differed by 0.01 e in the median, and by about 0.3 e at most, in perchlorates, where our DFT code's match a calculation with all the electrons."}, "notes": ["Sites are numbered by element in the order of the structure's list, and are given only where an element's atoms differ by 0.05 e or more.", "A Bader charge is not an oxidation state: in a salt it's usually smaller, and in an alloy it also counts how the atoms share the space.", "Our own script averages the atoms' charges, and gives any maximum of the density on a bond between two like atoms of a non-metal or metalloid to those atoms.", "Electrons between the atoms, as in an electride, count as an atom's unless the density has a maximum there.", "The values leave out spin–orbit coupling."], "structure": {"origin_choice": 2, "cell": {"a": 5.979, "c": 5.451}, "sites": [["Ba", "2a", 0.75, 0.25, 0], ["Pt", "2c", 0.25, 0.25, 0.1338], ["Pt", "4e", 0, 0, 0.5], ["P", "2c", 0.25, 0.25, 0.7126]], "relaxed_in": "r²SCAN", "starting_structure": "a calculated one, made by putting other elements into a structure from the Materials Project or the Crystallography Open Database and relaxing it with the learned potential PET-OMat"}, "values": {"mean_charges_e": {"Ba": 1.33, "Pt": -0.43, "P": -0.04}, "charges_of_unlike_sites_e": {"Pt1": -0.6, "Pt2": -0.35}, "mean_basin_volumes_Å3": {"Ba": 21.4, "Pt": 20.7, "P": 14.1}}, "ground_state": {"method": "r²SCAN", "program": "our DFT code", "energy_above_hull_meV_per_atom": 35, "magnetic_order": "none"}, "run_times": {"this_property": ["Our DFT code, r²SCAN single point with Bader charges (10 atoms, 432 k-points): 30 s on 4 vCPUs (AMD EPYC)."]}}